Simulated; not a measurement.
{"material": "amorphous Ga₂O₃", "defect": "B in place of Ga", "method": "These results are calculated by density functional theory, in the hybrid HSE06 unless a key names another functional. The film is modelled by 6 periodic cells, with no surface, which were chosen from 8 for a low energy and a wide gap. First the learned potential PET-MAD-S 1.6 quenched them from the melt at about 50 K/ps, with springs to keep hot anions from pairing. r²SCAN then aged each by keeping whichever of over 100 local disturbances lowered it, and r²SCAN+rVV10 relaxed it to zero stress. Plain r²SCAN then relaxed its atoms once more. Each site is a random Ga atom of a cell. The film only relaxes about the defect, and isn't melted or annealed with it, so an impurity that was there during growth may be bonded otherwise. Our plane-wave PAW DFT code relaxed each charge at fixed volume and spin, first in r²SCAN (500 eV) from distorted starts and from the neighbouring charges' structures, and then in HSE06 (450 eV) from the best of those, at the k-point (¼, ¼, ¼), with Γ too for the band edges. Spin–orbit coupling and zero-point motion are left out. Charged cells have Kumagai and Oba's correction, and vertical levels that of Gake et al., both in our own code, with the film's dielectric constants from perturbation theory in r²SCAN, at Γ in one to three of its cells.", "known_error": "In our tests, mostly on vacancies, H and main-group guests in oxides and nitrides, a site's thermodynamic level in HSE06 moved by 0.05 eV in VASP at the same structures (root mean square), by 0.2 in a cell four times as large, and by 0.2 with 60% more starts, which moved a mean of six sites by 0.1. Most hardly moved, and a few by 1 eV or more. Those starts moved HSE06's vertical levels by 0.4 eV, and formation energies in both HSE06 and r²SCAN by 0.2, apart from two sites in Si₃N₄. Where we compared them, HSE06's gaps of such cells lay from about 1.5 eV under measured ones (SiO₂ and AlN) to about 1 over (Nb₂O₅), so whether a level near an edge is in a real film's gap isn't settled.", "check_against_measurements": "In HSE06, eleven vertical levels in amorphous oxides were 0.9 eV from measured absorption, photoemission and detrapping energies (root mean square), which misses our bar of 0.6, though an absorption also has the attraction that these leave out. The error in a change was 1.2 eV, against 2.1 for predicting none. HSE06's thermodynamic levels in two silicate glasses failed against redox potentials in melts: under 80% of pairs were in order, and changes were worse than predicting none. A melt compensates each charge and these cells don't, and the errors follow the defect's charge, by about 1 eV for each unit.", "definitions": "A level is the Fermi level at which two relaxed charges are equal in energy, whatever barrier lies between them. A vertical level keeps the atoms of its first charge, and has no attraction between electron and hole. Each method's edges are its own highest filled and lowest empty levels of the same cell with nothing added. They can be tail states, and they and the film's own traps can lie on the miscoordinated atoms that a fast quench leaves. U is the level at which a charge gains an electron less that at which it loses one. It is given only at sites where every carrier is on or beside the defect, and the spin on the B changes in both steps with no bond between anions made or broken, so its mean needn't be the difference of the mean levels. A carrier counts as spread if under about half of it lies in a sphere of 15 atoms' volume. So small a cell can't hold a shallow, hydrogen-like state. A state with no unpaired electron is spin-restricted. Each method has its own state of each charge, which is the lowest that it found, except that one with a spread carrier has to be 0.7 eV lower to count, and one with a carrier trapped elsewhere 0.5 eV. Charges that weren't tried can be lower, as the film itself can trap further carriers. A bond is any contact within 0.45 Å of the covalent radii's sum that no third atom bridges at over 80°. Formation energies have the Fermi level at the method's own valence edge, and exchange atoms with α-rhombohedral B and α-Ga. They leave out what the glass itself gained, where undoing the defect shows a gain. If the B held all the change, its formal valence would be the charge plus 3. An atom's spin or share is that in its Voronoi cell.", "charges_tried": ["+1", "0", "−1"], "site": "2 of 6", "place_angstrom": [7.4, 4.46, 7.57], "bonds_of_the_Ga_that_was_there_in_r2scan": "O at 1.95, O at 1.95, O at 1.98, O at 2.01, O at 2.08, O at 2.24 Å", "the_host_cells_atoms_by_number_of_bonds_in_r2scan": {"Ga": {"4": 19, "5": 19, "6": 4}, "O": {"2": 2, "3": 53, "4": 8}}, "structure_before_relaxing_made_from_the_r2scan_host": {"lattice_angstrom": [[10.772, 0.074, 0.26], [0.074, 10.744, 0.221], [0.26, 0.223, 10.659]], "positions_angstrom": {"Ga1": [8.66, 9.15, 8.93], "Ga2": [5.09, 0.14, 0.2], "Ga3": [2.61, 4.61, 4.23], "Ga4": [6.27, 3.37, 10.54], "Ga5": [1.39, 2.46, 10.1], "Ga6": [2.58, 6.67, 6.36], "Ga7": [7.23, 2.0, 4.93], "Ga8": [5.84, 1.56, 8.2], "Ga9": [10.03, 5.46, 1.34], "Ga10": [8.7, 2.37, 1.81], "Ga11": [0.92, 3.1, 2.36], "Ga12": [4.63, 1.23, 5.63], "Ga13": [4.9, 5.85, 9.79], "Ga14": [5.24, 5.26, 2.27], "Ga15": [0.95, 8.96, 5.02], "Ga16": [3.65, 9.39, 5.98], "Ga17": [5.76, 6.94, 7.0], "Ga18": [5.61, 9.08, 8.8], "Ga19": [10.11, 10.98, 7.26], "Ga20": [9.74, 5.95, 9.29], "Ga21": [10.93, 10.79, 10.36], "Ga22": [0.41, 8.39, 1.91], "Ga23": [4.31, 2.28, 2.69], "Ga24": [1.49, 1.57, 4.85], "Ga25": [3.27, 7.55, 3.47], "Ga26": [2.95, 7.79, 0.25], "Ga27": [2.09, 5.26, 9.38], "Ga28": [6.81, 7.63, 3.38], "Ga29": [5.12, 10.07, 3.13], "Ga30": [4.14, 4.08, 7.22], "Ga31": [7.16, 9.95, 5.97], "Ga32": [2.99, 10.2, 9.19], "Ga33": [10.86, 6.23, 4.3], "Ga34": [8.72, 1.88, 9.46], "Ga35": [8.7, 7.21, 5.88], "Ga36": [10.79, 3.38, 7.6], "Ga37": [7.86, 4.56, 4.27], "Ga38": [0.92, 8.17, 8.23], "Ga39": [8.25, 9.91, 1.34], "Ga40": [9.87, 0.3, 3.76], "Ga41": [7.17, 7.0, 0.48], "O42": [4.91, 7.31, 8.68], "O43": [9.12, 5.75, 4.71], "O44": [6.49, 4.9, 9.56], "O45": [9.9, 7.72, 8.8], "O46": [0.0, 9.32, 3.41], "O47": [5.4, 2.18, 4.23], "O48": [10.19, 9.26, 0.9], "O49": [7.25, 8.33, 9.73], "O50": [1.88, 8.6, 6.65], "O51": [7.67, 6.41, 7.15], "O52": [7.63, 8.35, 4.84], "O53": [10.49, 6.78, 2.52], "O54": [9.76, 1.83, 7.86], "O55": [1.87, 6.68, 4.57], "O56": [4.22, 7.48, 5.95], "O57": [7.63, 2.39, 0.34], "O58": [6.4, 0.94, 6.41], "O59": [3.78, 5.7, 3.22], "O60": [2.92, 0.62, 5.48], "O61": [0.81, 2.96, 5.79], "O62": [2.79, 2.83, 3.59], "O63": [4.08, 10.0, 7.77], "O64": [4.41, 2.29, 7.21], "O65": [3.24, 6.23, 10.67], "O66": [2.99, 4.82, 6.01], "O67": [8.68, 9.83, 7.24], "O68": [0.93, 4.59, 3.46], "O69": [6.25, 10.74, 9.34], "O70": [5.49, 6.38, 0.83], "O71": [2.75, 9.14, 4.31], "O72": [7.65, 3.6, 5.84], "O73": [6.44, 10.37, 1.71], "O74": [6.34, 8.75, 7.12], "O75": [7.81, 8.09, 1.88], "O76": [0.24, 10.02, 8.37], "O77": [5.3, 10.18, 4.97], "O78": [8.8, 10.69, 10.13], "O79": [8.27, 0.46, 4.75], "O80": [1.9, 0.68, 9.81], "O81": [10.39, 1.86, 10.51], "O82": [0.31, 10.75, 5.48], "O83": [5.05, 8.21, 3.03], "O84": [5.1, 2.04, 10.06], "O85": [1.62, 6.39, 7.92], "O86": [5.66, 5.04, 6.9], "O87": [9.98, 3.72, 1.88], "O88": [4.32, 9.54, 10.5], "O89": [10.46, 7.62, 5.7], "O90": [0.43, 1.56, 3.26], "O91": [6.69, 5.75, 3.37], "O92": [9.4, 4.57, 8.15], "O93": [3.77, 4.57, 8.93], "O94": [4.09, 0.6, 1.95], "O95": [7.28, 2.7, 8.48], "O96": [0.46, 5.71, 10.17], "O97": [2.0, 8.68, 9.66], "O98": [8.96, 0.56, 2.13], "O99": [8.76, 5.98, 10.94], "O100": [7.85, 2.97, 3.35], "O101": [5.19, 3.55, 1.62], "O102": [2.24, 8.05, 1.91], "O103": [1.3, 3.58, 8.66], "O104": [1.89, 3.05, 0.83], "B105": [7.4, 4.46, 7.57]}}, "gap_in_hse06_ev": 3.72, "gap_in_r2scan_ev": 2.51, "levels": [{"charges": "+1/0", "above_valence_edge_in_hse06_ev": 0.96, "below_conduction_edge_in_hse06_ev": 2.76, "above_valence_edge_in_r2scan_ev": 0.21, "notes_on_hse06": ["Here a carrier lies mainly on the film's atoms beyond the defect's first neighbours at charge +1, in a trap that the film has anyway or that the defect made."]}, {"charges": "0/−1", "above_valence_edge_in_hse06_ev": null, "below_conduction_edge_in_hse06_ev": null, "notes_on_hse06": ["Here there is no value, as a carrier is spread over the cell at charge −1."]}], "states_in_hse06": [{"charge": "+1", "unpaired_electrons": 1, "carriers": "some trapped elsewhere in the film", "lowest_of_the_charges_tried_at_fermi_levels": "below 0.96 eV", "formation_energy_in_r2scan_ev": -0.03, "correction_included_in_hse06_ev": 0.12, "bonds_of_the_added_B": "O at 1.36, O at 1.36, O at 1.41 Å", "atoms_with_most_spin": [{"atom": "O44", "spin": 0.77, "from_the_added_atom_angstrom": 3.5, "bonds": "Ga at 1.88, Ga at 1.89 Å"}, {"atom": "O95", "spin": 0.13, "from_the_added_atom_angstrom": 2.9, "bonds": "Ga at 1.80, Ga at 1.84, Ga at 2.23 Å"}, {"atom": "O70", "spin": 0.13, "from_the_added_atom_angstrom": 5.5, "bonds": "Ga at 1.84, Ga at 1.85, Ga at 1.98 Å"}], "other_minima": [{"uncorrected_energy_over_this_in_hse06_ev": 0.32, "unpaired_electrons": 1}, {"uncorrected_energy_over_this_in_hse06_ev": 0.45, "unpaired_electrons": 1}], "unpaired_electrons_tried_in_either_method": [1], "starts": {"HSE06": 4, "r²SCAN": 11}, "largest_force_ev_per_angstrom": 0.038, "relaxed_positions_of_atoms_that_moved_over_0.15_angstrom": {"Ga4": [6.25, 3.21, 10.59], "Ga5": [1.66, 2.33, 10.34], "Ga7": [7.11, 2.0, 4.6], "Ga10": [9.01, 2.28, 1.52], "Ga17": [5.67, 7.04, 6.88], "Ga21": [10.8, 10.89, 10.4], "Ga23": [3.88, 2.26, 2.33], "Ga34": [8.63, 2.91, 9.04], "Ga35": [8.69, 7.18, 5.57], "Ga36": [11.11, 3.31, 7.82], "Ga37": [8.0, 4.55, 3.86], "O43": [9.19, 5.71, 4.48], "O44": [6.52, 4.91, 9.81], "O47": [5.35, 2.08, 4.02], "O51": [7.45, 6.15, 6.51], "O53": [10.63, 6.83, 2.53], "O54": [9.85, 1.9, 8.06], "O57": [7.81, 2.61, 0.16], "O61": [0.94, 2.92, 5.94], "O62": [2.79, 2.78, 3.74], "O72": [7.34, 3.88, 5.52], "O78": [8.85, 10.57, 10.21], "O81": [10.64, 1.91, 10.87], "O86": [5.57, 5.02, 6.72], "O87": [10.13, 3.78, 1.89], "O91": [6.72, 5.76, 3.21], "O92": [9.66, 4.41, 8.45], "O94": [3.99, 0.48, 1.87], "O95": [6.92, 2.99, 8.48], "O96": [0.59, 5.79, 10.22], "O100": [8.0, 2.9, 3.16], "O103": [1.54, 3.52, 8.93], "O104": [2.2, 2.74, 1.19], "B105": [6.84, 4.89, 6.28]}}, {"charge": "0", "unpaired_electrons": 0, "lowest_of_the_charges_tried_at_fermi_levels": "above 0.96 eV", "formation_energy_in_r2scan_ev": 0.19, "bonds_of_the_added_B": "O at 1.36, O at 1.36, O at 1.41 Å", "unpaired_electrons_tried_in_either_method": [0], "starts": {"HSE06": 1, "r²SCAN": 9}, "largest_force_ev_per_angstrom": 0.027, "relaxed_positions_of_atoms_that_moved_over_0.15_angstrom": {"Ga5": [1.65, 2.33, 10.34], "Ga7": [7.12, 2.0, 4.59], "Ga10": [8.99, 2.27, 1.49], "Ga11": [0.92, 3.08, 2.51], "Ga14": [5.09, 5.32, 2.11], "Ga17": [5.63, 7.05, 6.87], "Ga20": [9.87, 5.95, 9.37], "Ga21": [10.81, 10.88, 10.41], "Ga22": [0.55, 8.47, 1.95], "Ga23": [3.94, 2.32, 2.34], "Ga26": [3.1, 7.76, 0.32], "Ga28": [6.73, 7.68, 3.16], "Ga34": [8.65, 2.91, 9.01], "Ga35": [8.63, 7.19, 5.46], "Ga36": [11.13, 3.29, 7.81], "Ga37": [7.91, 4.57, 3.76], "Ga41": [7.06, 6.79, 0.33], "O43": [9.12, 5.75, 4.33], "O44": [6.54, 5.19, 10.07], "O47": [5.35, 2.1, 4.01], "O48": [10.33, 9.28, 0.95], "O49": [7.22, 8.18, 9.59], "O51": [7.42, 6.17, 6.45], "O52": [7.57, 8.42, 4.64], "O53": [10.71, 6.82, 2.5], "O54": [9.86, 1.88, 8.05], "O57": [7.82, 2.65, 0.13], "O58": [6.43, 1.06, 6.31], "O61": [0.94, 2.9, 5.93], "O70": [5.27, 6.71, 0.9], "O72": [7.32, 3.91, 5.46], "O75": [7.77, 8.03, 1.7], "O78": [8.86, 10.51, 10.19], "O81": [10.63, 1.91, 10.84], "O86": [5.55, 5.04, 6.69], "O91": [6.66, 5.77, 3.09], "O92": [9.69, 4.4, 8.42], "O95": [6.95, 3.02, 8.44], "O97": [2.11, 8.56, 9.68], "O100": [7.98, 2.88, 3.14], "O101": [5.06, 3.58, 1.53], "O103": [1.57, 3.48, 8.9], "O104": [2.18, 2.78, 1.18], "B105": [6.82, 4.92, 6.23]}}, {"charge": "−1", "unpaired_electrons": 1, "carriers": "some spread over the cell", "bonds_of_the_added_B": "O at 1.36, O at 1.36, O at 1.41 Å", "atoms_with_most_spin": [{"atom": "Ga37", "spin": 0.03, "from_the_added_atom_angstrom": 2.7, "bonds": "O at 1.79, O at 1.80, O at 1.86, O at 1.93 Å"}], "other_minima": [{"uncorrected_energy_over_this_in_hse06_ev": 0.09, "unpaired_electrons": 1}], "unpaired_electrons_tried_in_either_method": [1], "starts": {"HSE06": 3, "r²SCAN": 15}, "largest_force_ev_per_angstrom": 0.024, "relaxed_positions_of_atoms_that_moved_over_0.15_angstrom": {"Ga5": [1.65, 2.33, 10.34], "Ga7": [7.12, 2.0, 4.59], "Ga10": [8.99, 2.27, 1.48], "Ga14": [5.09, 5.32, 2.11], "Ga17": [5.64, 7.05, 6.86], "Ga22": [0.56, 8.47, 1.94], "Ga23": [3.93, 2.32, 2.32], "Ga26": [3.13, 7.74, 0.33], "Ga28": [6.74, 7.68, 3.18], "Ga34": [8.64, 2.91, 9.0], "Ga35": [8.63, 7.18, 5.48], "Ga36": [11.12, 3.29, 7.79], "Ga37": [7.92, 4.57, 3.74], "Ga41": [7.05, 6.79, 0.33], "O43": [9.12, 5.75, 4.36], "O44": [6.53, 5.19, 10.07], "O47": [5.35, 2.09, 4.01], "O48": [10.34, 9.27, 0.94], "O49": [7.21, 8.18, 9.59], "O51": [7.43, 6.16, 6.47], "O52": [7.58, 8.42, 4.65], "O53": [10.71, 6.81, 2.5], "O54": [9.85, 1.88, 8.03], "O57": [7.81, 2.65, 0.12], "O58": [6.44, 1.06, 6.31], "O61": [0.94, 2.9, 5.91], "O70": [5.24, 6.72, 0.89], "O72": [7.33, 3.91, 5.45], "O75": [7.76, 8.02, 1.69], "O78": [8.87, 10.51, 10.18], "O81": [10.62, 1.91, 10.83], "O86": [5.55, 5.03, 6.66], "O91": [6.65, 5.77, 3.09], "O92": [9.68, 4.41, 8.4], "O95": [6.94, 3.03, 8.43], "O97": [2.12, 8.55, 9.69], "O100": [7.99, 2.88, 3.13], "O101": [5.06, 3.58, 1.52], "O103": [1.57, 3.48, 8.89], "O104": [2.18, 2.78, 1.17], "B105": [6.83, 4.91, 6.23]}}]}